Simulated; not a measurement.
{"formula": "Fe15Ni", "space_group": "Pm-3m", "property": "Raman spectrum", "method": {"name": "harmonic modes at Γ, from force constants by displacements in r²SCAN", "program": "The DFT code, with our own scripts for the modes and their symmetries", "known_error": "In our tests on 8 metals, half of 23 measured Raman lines were met within 2.1%, but three were 13 to 15% off."}, "notes": ["The lines' areas aren't calculated.", "Scattering by magnons is left out.", "The k-points can move a metal's low modes far: in our tests a denser mesh raised one by half in one metal, and made a large imaginary one real in another.", "The remaining notes are on the crystal's structure and ground state.", "r²SCAN can give a metal moments that are too large, or that the real one lacks, and can choose the wrong order."], "caution": "Some of these results are doubtful; see the notes after them.", "values": {"lines_allowed_by_symmetry": 4, "strongest_line_cm-1": null, "strongest_line_percent_of_area": null, "strongest_line_efficiency_1e-9_per_cm_per_sr": null, "total_efficiency_1e-9_per_cm_per_sr": null, "lines": [{"frequency_cm-1": 205, "symmetry": "T2g", "kinetic_energy_and_motion": "Fe 100%"}, {"frequency_cm-1": 244, "symmetry": "T2g", "kinetic_energy_and_motion": "Fe 100%"}, {"frequency_cm-1": 256, "symmetry": "Eg", "kinetic_energy_and_motion": "Fe 100%"}, {"frequency_cm-1": 268, "symmetry": "A1g", "kinetic_energy_and_motion": "Fe 100%"}], "optical_modes_by_where_symmetry_allows_them": {"Raman": "A1g + Eg + 2T2g", "infrared": "7T1u", "neither Raman nor infrared": "A2u + Eu + T1g + 3T2u"}}, "structure": {"cell": {"a": 5.709}, "sites": [["Fe", "1a", 0, 0, 0], ["Fe", "3c", 0, 0.5, 0.5], ["Fe", "3d", 0.5, 0, 0], ["Fe", "8g", 0.2505, 0.2505, 0.2505], ["Ni", "1b", 0.5, 0.5, 0.5]], "relaxed_in": "r²SCAN", "starting_structure": "a guess, made by putting other elements into another crystal's structure, and relaxing or resizing it with learned potentials"}, "ground_state": {"method": "r²SCAN", "program": "dft", "energy_above_hull_meV_per_atom": 0, "magnetic_order": "ferromagnetic"}, "notes_on_the_results": {"notes": ["In r²SCAN the crystal has no gap, so any laser would be in resonance.", "A separate calculation of its harmonic spectrum, by frozen waves, found no imaginary mode at its own wavevectors."]}, "run_times": {"this_property": ["r²SCAN finite-difference Γ-point phonons with their ground state (16 atoms, 500 k-points, spin-polarised): 11 min on 16 vCPUs (Intel Xeon)."]}}